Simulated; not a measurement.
{"film": "organosilicate glass (SiCOH) with one methyl group to each Si", "guest": "Cu", "method": "Plane-wave PAW DFT in our DFT code, at Γ, in fixed periodic cells with one added atom of the guest. Many starts were proposed by a learned potential, and r²SCAN found every structure here, with a cutoff of 330 eV, coarse grids and a held total spin. Energies are single points at those structures, with a free spin and the program's search for lower electronic states, in r²SCAN, r²SCAN+rVV10 and PBEsol at 570 eV, and in HSE06 and DD-PBE0 at 510 eV. (The cutoffs are smooth, and the program's warnings quote their upper ends, 10% higher.) Another method may prefer another site, spin or path than r²SCAN's. DD-PBE0 is PBE0 with 1/ε∞ of exact exchange, here 0.47. A full shell with a wide gap was tested for a magnetic state only in r²SCAN. There is no spin–orbit coupling, and no thermal or zero-point term. A cell's highest filled and lowest empty Kohn–Sham levels are given where they lie at the guest, shifted for its images, which can put them outside the gap.", "cells": "The film is modelled by 5 periodic cells, with no surface, which were chosen from 12 for a low energy and a wide gap. Each was built from chosen groups, with no dangling bond, by Wooten, Winer and Weaire's bond switching on our own rough springs, at a chosen 1.3 g/cm³, so its chemistry is assumed, and a deposited film has more defects. The learned potential PET-MAD-S 1.6 then relaxed each, with or without a brief anneal, and kept whichever of 70 or more local disturbances lowered it, and r²SCAN+rVV10 relaxed it to zero stress. This record uses 3 of them.", "check_against_measurements": "We found no measured energy of solution or charge level to check these against. Ten ions' bonds in silica, two silicate glasses and As₂Se₃ were a mean of 3.7% from those in X-ray absorption, and mostly too long, which missed our mark of 3%. The measured ions have compensating charges nearby, which these lack, and six are in a glass of another composition.", "known_errors": "Cells scatter by a median 0.14 eV, and in 10 trials another seed's first search moved the stablest energy by a mean of 0.15 eV (each about 6% of a typical one), and at worst by 0.65 eV. In cells four times as large, 9 energies at charge +1 moved by a mean of 0.02 eV (about 1%), 16 at +2 by 0.10 eV (2%), and 10 at higher charges by 0.25 eV (5%), and at worst by 0.53 eV. About a tenth of charged sites have a potential that is centred away from the guest, and can be further off. VASP's r²SCAN, at the same structures, differed from 21 energies of solution by a mean of 0.04 eV (1.5%). A search twice as hard found a site over 0.1 eV lower for 16 of 81 charges, and ended that much higher for 3. Real films have rarer and deeper sites, and other defects, than a few small cells do, and their density may differ.", "film_alone": {"atoms_in_a_cell": {"Si": 22, "C": 22, "O": 33, "H": 66}, "density_g_per_cm3": 1.5, "r²SCAN_permittivity_at_Γ_as_a_median_of_three_cells": {"static": 3.07, "optical": 2.14}, "gap_at_Γ_eV": {"r²SCAN": 6.06, "r²SCAN+rVV10": 5.91, "PBEsol": 5.47, "HSE06": 6.88, "DD-PBE0": 9.55}}, "definitions": "An energy of solution is that of moving one atom from its own crystal (fcc Cu, relaxed in each semilocal method on a dense mesh), or from the vacuum, to the lowest site found in a cell. Any electrons go to or from the middle of that method's gap. A real contact sets another Fermi level, and each eV higher adds the charge × 1 eV, so a negative energy needn't mean that the metal dissolves. A charge is the whole cell's, and needn't be the guest's oxidation state. Its images are corrected by Kumagai and Oba's scheme. Charges from −1 to +2 were tried. A learned potential relaxed over 100 starts in a cell, in its voids and its bonds, and at each charge r²SCAN relaxed the lowest few and some others. The guest replaces no atom, so a slow reaction with the film could end lower. A charge has values only if r²SCAN leaves no loose electron, hole or spin in the film in at least half of the cells, though the film's own bonds may take up or give a pair of electrons. A level under 0 or over the gap lies in a band. Two of the film's atoms count as bonded up to 0.33 Å over their covalent radii's sum, unless both are Si, Ge, B or P and they share two or more N, O or C neighbours. A bond is listed as broken or made only if their distance also changes by over 0.5 Å, and a metal's contacts with metals, Si or Ge aren't listed.", "stablest_charge_at_mid-gap": {"r²SCAN": "+1", "r²SCAN+rVV10": "+1", "PBEsol": "+1", "HSE06": "+1", "DD-PBE0": "+1"}, "its_mean_energy_of_solution_eV": {"from_its_crystal": {"r²SCAN": 2.37, "r²SCAN+rVV10": 2.3, "PBEsol": 2.46}, "from_the_free_atom": {"r²SCAN": -1.52, "r²SCAN+rVV10": -1.84, "PBEsol": -1.62, "HSE06": -1.22, "DD-PBE0": -1.52}}, "references'_moments_μB": {"the_free_atom": 1.0}, "mean_charge_levels_over_the_valence_edge_eV": {"r²SCAN": {"+2/+1": -0.35, "+1/−1": 3.76}, "r²SCAN+rVV10": {"+2/+1": -0.32, "+1/−1": 3.77}, "PBEsol": {"+2/+1": -0.61, "+1/−1": 3.41}, "HSE06": {"+2/+1": 0.25, "+1/−1": 4.51}, "DD-PBE0": {"+2/+1": 2.16, "+1/−1": 6.31}}, "methods_agree_on": {"the_stablest_charge": true, "the_sign_from_its_crystal": true, "the_sign_from_the_free_atom": true}, "by_charge": {"−1": {"mean_from_its_crystal_eV": {"r²SCAN": 3.85, "r²SCAN+rVV10": 3.92, "PBEsol": 3.82}, "mean_from_the_free_atom_eV": {"r²SCAN": -0.05, "r²SCAN+rVV10": -0.21, "PBEsol": -0.26, "HSE06": 0.91, "DD-PBE0": 1.54}, "r²SCAN_lowest_sites": {"cell 1": {"from_its_crystal_eV": 3.93, "charge_correction_in_that_eV": 0.55, "film's_bonds_changed": {"broken": {"C–H": 1}}, "neighbours_Å": "H 1.51, C 1.94", "guest's_Bader_charge_e": 0.23, "cell's_moment_μB": 0, "highest_filled_level": {"over_the_film's_valence_edge_eV": 4.34, "share_on_the_guest": 0.78}, "atoms_within_3.6_Å_of_the_guest_xyz": "H 0.10 -0.23 1.49; C -0.11 0.21 -1.93; H -1.33 -2.00 0.48; H -0.89 -0.45 -2.32; H -0.33 1.24 -2.23; H 1.00 -2.55 0.95; Si 1.53 -0.30 -2.45; H -2.73 0.39 -1.14; H -2.68 0.38 1.46; H -0.26 3.13 0.59; O 1.85 -1.85 -2.00; O 2.74 0.65 -1.87; O 2.59 2.17 0.32; H 1.91 -0.79 2.73; C -1.97 -2.84 0.19; H -1.89 -0.05 2.94; H 1.23 1.58 2.97"}, "cell 2": {"from_its_crystal_eV": 3.78, "charge_correction_in_that_eV": 0.57, "film's_bonds_changed": {"broken": {"C–H": 1}}, "neighbours_Å": "H 1.51, C 1.94", "guest's_Bader_charge_e": 0.22, "cell's_moment_μB": 0, "highest_filled_level": {"over_the_film's_valence_edge_eV": 4.18, "share_on_the_guest": 0.77}, "atoms_within_3.6_Å_of_the_guest_xyz": "H 0.29 -1.10 -0.99; C -0.42 1.37 1.30; H 0.22 -1.57 1.89; H -1.24 0.96 1.91; H 2.37 0.37 -0.70; H -0.81 2.27 0.81; H -1.44 0.42 -2.28; H 1.03 0.00 -2.79; Si 1.01 1.81 2.30; C 3.25 1.00 -0.54; O 1.88 0.56 2.88; H -1.05 2.69 -1.96; C 0.49 -1.94 2.89; H -3.36 -1.10 -0.49; H -2.06 -2.50 1.51; H -3.54 0.60 -0.08"}, "cell 3": {"from_its_crystal_eV": 3.84, "charge_correction_in_that_eV": 0.55, "film's_bonds_changed": {"broken": {"Si–C": 1}}, "neighbours_Å": "C 1.94, Si 2.23", "guest's_Bader_charge_e": 0.08, "cell's_moment_μB": 0, "highest_filled_level": {"over_the_film's_valence_edge_eV": 3.95, "share_on_the_guest": 0.68}, "atoms_within_3.6_Å_of_the_guest_xyz": "C -0.61 -1.84 -0.13; Si 0.51 2.17 -0.17; H -1.71 -1.90 -0.03; H -0.38 -2.29 -1.10; H -0.20 -2.52 0.63; H 2.06 -1.67 0.55; H -1.38 -0.29 -2.37; H 2.08 -0.90 -1.86; H -2.91 0.94 0.21; O 1.31 2.54 -1.61; O -0.84 3.18 -0.29; H 3.01 -0.48 1.42; H -1.33 -1.74 2.57; O 1.39 3.06 0.94; C 2.96 -1.54 1.15"}}}, "0": {"mean_from_its_crystal_eV": {"r²SCAN": 3.35, "r²SCAN+rVV10": 3.34, "PBEsol": 3.51}, "mean_from_the_free_atom_eV": {"r²SCAN": -0.55, "r²SCAN+rVV10": -0.79, "PBEsol": -0.57, "HSE06": 0.23, "DD-PBE0": 0.37}, "r²SCAN_lowest_sites": {"cell 1": {"from_its_crystal_eV": 3.37, "film's_bonds_changed": {"broken": {"C–H": 1}}, "neighbours_Å": "H 1.54, C 1.92, O 2.06", "guest's_Bader_charge_e": 0.63, "cell's_moment_μB": 1.0, "guest's_Hirshfeld_moment_μB": 0.49, "highest_filled_level": {"over_the_film's_valence_edge_eV": 2.61, "share_on_the_guest": 0.37}, "lowest_empty_level": {"over_the_film's_valence_edge_eV": 4.0, "share_on_the_guest": 0.44}, "atoms_within_3.6_Å_of_the_guest_xyz": "H -0.56 -1.43 -0.04; C -1.41 1.06 -0.75; O 1.89 -0.29 0.78; H -2.33 0.56 -0.45; H -1.37 2.04 -0.26; H 1.33 -1.44 -1.97; O 0.98 1.67 2.19; H 1.87 1.34 -1.95; Si 2.64 -1.61 0.10; Si 2.21 0.60 2.15; Si -1.42 1.26 -2.56; C 2.38 -1.57 -1.72; H 3.10 1.45 -0.68; O 0.88 3.42 0.19; O -1.02 -0.09 -3.39; H -3.22 -0.98 1.18; O 1.95 -2.89 0.77"}, "cell 2": {"from_its_crystal_eV": 3.41, "film's_bonds_changed": {"broken": {"C–H": 1}}, "neighbours_Å": "H 1.53, C 1.94, O 2.13", "guest's_Bader_charge_e": 0.64, "cell's_moment_μB": 1.0, "guest's_Hirshfeld_moment_μB": 0.49, "highest_filled_level": {"over_the_film's_valence_edge_eV": 2.49, "share_on_the_guest": 0.36}, "lowest_empty_level": {"over_the_film's_valence_edge_eV": 3.88, "share_on_the_guest": 0.44}, "atoms_within_3.6_Å_of_the_guest_xyz": "H 1.29 -0.12 0.80; C 0.23 1.48 -1.24; O -1.02 -1.75 0.64; H -0.07 1.06 -2.21; H 1.31 1.65 -1.27; H -2.45 -0.03 -1.30; H 1.96 -0.51 -1.91; O -1.80 0.12 2.25; H -2.80 1.20 -0.08; Si -2.12 -1.41 1.85; H 0.94 1.55 2.67; Si -0.63 3.05 -0.90; O -0.16 -2.86 -1.54; Si -0.74 -3.24 -0.08; H 2.63 -2.03 0.46; O -1.38 3.03 0.54; C -3.26 0.51 -0.78"}, "cell 3": {"from_its_crystal_eV": 3.26, "film's_bonds_changed": {"broken": {"C–H": 1}}, "neighbours_Å": "H 1.53, C 1.95, O 2.17, O 2.50", "guest's_Bader_charge_e": 0.65, "cell's_moment_μB": 1.0, "guest's_Hirshfeld_moment_μB": 0.49, "highest_filled_level": {"over_the_film's_valence_edge_eV": 2.75, "share_on_the_guest": 0.35}, "lowest_empty_level": {"over_the_film's_valence_edge_eV": 4.1, "share_on_the_guest": 0.44}, "atoms_within_3.6_Å_of_the_guest_xyz": "H 0.17 -1.21 -0.92; C 1.66 0.13 1.03; O -2.07 0.43 -0.52; H 1.35 -0.02 2.07; O -0.94 2.12 0.94; H 2.29 -0.71 0.74; H -1.22 -0.11 2.72; Si -2.35 1.93 0.13; Si 2.49 1.73 0.83; Si -3.12 -0.57 -1.32; H -0.39 -3.46 -0.21; H -2.41 -2.59 -0.13; O 1.52 2.97 1.29; O 2.90 2.01 -0.73"}}}, "+1": {"mean_from_its_crystal_eV": {"r²SCAN": 2.37, "r²SCAN+rVV10": 2.3, "PBEsol": 2.46}, "mean_from_the_free_atom_eV": {"r²SCAN": -1.52, "r²SCAN+rVV10": -1.84, "PBEsol": -1.62, "HSE06": -1.22, "DD-PBE0": -1.52}, "r²SCAN_lowest_sites": {"cell 1": {"from_its_crystal_eV": 2.2, "charge_correction_in_that_eV": 0.51, "film's_bonds_changed": "none", "neighbours_Å": "O 1.95, O 1.97, O 2.37", "guest's_Bader_charge_e": 0.74, "cell's_moment_μB": 0, "highest_filled_level": {"over_the_film's_valence_edge_eV": 1.05, "share_on_the_guest": 0.86}, "atoms_within_3.6_Å_of_the_guest_xyz": "O -1.24 -0.06 1.50; O 1.69 0.36 -0.95; O -0.92 -1.26 -1.79; O 1.08 0.54 2.48; O 0.10 2.15 -1.96; O 2.32 -1.78 0.42; Si 2.94 -0.38 -0.12; Si -0.48 0.52 2.89; O -2.26 0.98 -1.72; Si -2.44 -0.63 -1.68; Si 1.66 1.78 -1.85; Si -2.64 -0.98 1.36; O 0.10 -3.07 0.87; O -3.03 -1.01 -0.21; Si 1.46 -3.10 -0.03; O 1.08 -2.94 -1.60; Si -0.03 -2.36 -2.63; O 3.32 0.55 1.15; Si -1.49 2.27 -2.32"}, "cell 2": {"from_its_crystal_eV": 2.5, "charge_correction_in_that_eV": 0.51, "film's_bonds_changed": "none", "neighbours_Å": "O 1.90, O 1.90", "guest's_Bader_charge_e": 0.71, "cell's_moment_μB": 0, "highest_filled_level": {"over_the_film's_valence_edge_eV": -0.11, "share_on_the_guest": 0.83}, "atoms_within_3.6_Å_of_the_guest_xyz": "O -1.34 1.01 0.88; O 1.31 -0.78 -1.14; H 0.25 -0.79 2.31; H 2.24 0.57 1.19; H -2.02 -1.62 -0.48; Si 1.18 0.23 -2.49; O -0.41 0.18 -2.81; H 1.55 2.23 -1.04; C -2.53 -1.51 0.48; Si -2.85 0.25 0.94; H -1.92 -1.98 1.26; Si -1.09 2.69 0.97; H 0.64 -2.90 1.00; Si 2.09 -2.28 -0.91; H 2.09 -2.04 1.55; O 0.37 2.88 1.61; H -0.54 2.95 -1.43; C 1.83 1.89 -2.04; C 1.71 -2.77 0.83; C -0.16 -0.93 3.32; C 2.77 1.39 1.69; H -1.21 -0.65 3.30"}, "cell 3": {"from_its_crystal_eV": 2.43, "charge_correction_in_that_eV": 0.51, "film's_bonds_changed": "none", "neighbours_Å": "O 1.89, O 1.90, O 2.56", "guest's_Bader_charge_e": 0.72, "cell's_moment_μB": 0, "highest_filled_level": {"over_the_film's_valence_edge_eV": 0.57, "share_on_the_guest": 0.84}, "atoms_within_3.6_Å_of_the_guest_xyz": "O -1.29 -0.36 -1.34; O 1.55 0.11 1.09; O 0.68 -1.97 -1.47; O -0.45 1.20 2.27; H -1.70 2.22 0.20; Si -0.88 -1.89 -1.89; Si 1.16 1.08 2.41; H 2.08 0.82 -1.88; Si 2.97 -0.09 0.21; Si -2.67 0.60 -1.41; O -2.70 -0.03 1.79; C -2.20 2.26 -0.77; C 2.88 1.10 -1.19; O 2.98 -1.63 -0.29; H -1.55 2.77 -1.48; H 2.68 2.11 -0.82; H -1.77 -3.04 0.05; Si -1.91 0.84 2.92"}}}, "+2": {"mean_from_its_crystal_eV": {"r²SCAN": 5.75, "r²SCAN+rVV10": 5.57, "PBEsol": 5.81}, "mean_from_the_free_atom_eV": {"r²SCAN": 1.86, "r²SCAN+rVV10": 1.44, "PBEsol": 1.73, "HSE06": 1.96, "DD-PBE0": 1.09}, "r²SCAN_lowest_sites": {"cell 1": {"from_its_crystal_eV": 5.31, "charge_correction_in_that_eV": 2.07, "film's_bonds_changed": "none", "neighbours_Å": "O 1.95, O 1.96, O 2.05, O 2.11", "guest's_Bader_charge_e": 1.27, "cell's_moment_μB": 1.0, "guest's_Hirshfeld_moment_μB": 0.69, "lowest_empty_level": {"over_the_film's_valence_edge_eV": -1.32, "share_on_the_guest": 0.68}, "atoms_within_3.6_Å_of_the_guest_xyz": "O 1.61 0.37 -1.03; O -1.45 0.03 1.32; O -0.96 -1.01 -1.51; O 0.84 0.73 1.80; Si -0.59 0.63 2.65; O 2.19 -1.70 0.38; O -0.02 2.15 -1.85; Si 2.91 -0.39 -0.25; Si -2.57 -0.46 -1.62; Si 1.56 1.85 -1.89; O -2.40 1.14 -1.57; O 0.00 -2.95 0.94; Si -2.86 -0.92 1.32; Si -0.19 -2.17 -2.51; Si 1.33 -3.06 0.01; O 0.89 -2.89 -1.55; O -3.28 -0.95 -0.24; O 3.31 0.60 0.97; Si 2.45 0.94 2.32"}, "cell 2": {"from_its_crystal_eV": 6.35, "charge_correction_in_that_eV": 2.09, "film's_bonds_changed": "none", "neighbours_Å": "H 1.91, O 1.94, O 1.96, O 1.98", "guest's_Bader_charge_e": 1.21, "cell's_moment_μB": 1.0, "guest's_Hirshfeld_moment_μB": 0.65, "lowest_empty_level": {"over_the_film's_valence_edge_eV": -1.66, "share_on_the_guest": 0.64}, "atoms_within_3.6_Å_of_the_guest_xyz": "H -1.67 0.05 0.93; O -0.60 1.09 -1.48; O 1.78 -0.48 -0.67; O 0.57 -1.45 1.21; C -1.67 1.18 0.91; H -0.82 1.63 1.44; Si 1.79 -1.96 0.15; Si -1.94 1.87 -0.80; H 1.67 2.14 1.13; H 2.58 0.66 1.56; Si 0.01 0.90 -3.06; H -2.53 1.30 1.56; O -2.22 -1.50 -1.90; Si 2.72 0.30 -1.87; O 1.61 0.96 -2.85; Si -0.01 -2.07 2.72; C 2.32 1.67 1.88; O -0.41 -0.59 -3.51"}, "cell 3": {"from_its_crystal_eV": 5.59, "charge_correction_in_that_eV": 2.08, "film's_bonds_changed": "none", "neighbours_Å": "O 1.95, O 1.95, O 1.95, O 1.97", "guest's_Bader_charge_e": 1.25, "cell's_moment_μB": 1.0, "guest's_Hirshfeld_moment_μB": 0.68, "lowest_empty_level": {"over_the_film's_valence_edge_eV": -1.33, "share_on_the_guest": 0.67}, "atoms_within_3.6_Å_of_the_guest_xyz": "O -0.48 1.04 1.58; O 1.72 0.57 0.72; O 0.45 -1.57 -1.07; O -1.49 -0.14 -1.28; Si -1.01 -1.62 -1.91; Si 1.10 1.47 2.01; H -1.65 2.56 -0.04; Si 3.22 -0.08 0.24; O -2.89 0.13 1.50; O 2.86 -1.62 -0.13; Si -1.93 0.98 2.48; Si 1.96 -2.35 -1.26; Si -2.77 0.96 -1.57; C -2.19 2.60 -0.98"}}}}, "run_times": ["the guest's starting places, by geometry alone, 3 runs: 12 to 13 s each on 4 vCPUs (AMD EPYC).", "relaxations with a learned potential, and not DFT, 24 runs (144 atoms): 7 to 32 s each on one shared H100.", "relaxations at each charge, in r²SCAN at the searches' cutoff, in our DFT code, 3 runs (144 atoms): 91 to 104 s each on one H200.", "single points in r²SCAN, then r²SCAN+rVV10, then PBEsol, with the search for lower states, in our DFT code, 15 runs (143 to 144 atoms): 48 to 238 s each on 8 vCPUs (AMD EPYC, Intel Xeon).", "single points in HSE06, then DD-PBE0, with the search for lower states, in our DFT code, 15 runs (143 to 144 atoms): 13 to 33 s each on one H200.", "relaxations at each charge, in r²SCAN at the searches' cutoff, in our DFT code, 3 runs (144 atoms): 391 to 430 s each on 4 vCPUs (AMD EPYC).", "relaxations of the film with the guest taken out, in r²SCAN at the searches' cutoff, in our DFT code, 3 runs (143 atoms): 321 to 378 s each on 4 vCPUs (AMD EPYC).", "single points in r²SCAN, with the search for lower states, in our DFT code (143 atoms): 47 s on 8 vCPUs (AMD EPYC).", "the free atom in r²SCAN, in our DFT code (1 atoms): 21 s on 8 vCPUs (AMD EPYC).", "the free atom in r²SCAN+rVV10, in our DFT code (1 atoms): 31 s on 8 vCPUs (AMD EPYC).", "the free atom in PBEsol, in our DFT code (1 atoms): 10 s on 8 vCPUs (AMD EPYC).", "the free atom in HSE06, in our DFT code (1 atoms): 35 s on 8 vCPUs (AMD EPYC).", "the free atom in DD-PBE0, in our DFT code (1 atoms): 60 s on 8 vCPUs (AMD EPYC).", "the guest's own crystal, relaxed in r²SCAN, in our DFT code (1 atoms): 8 s on 8 vCPUs (AMD EPYC).", "the guest's own crystal, relaxed in r²SCAN+rVV10, in our DFT code (1 atoms): 10 s on 8 vCPUs (AMD EPYC).", "the guest's own crystal, relaxed in PBEsol, in our DFT code (1 atoms): 7 s on 8 vCPUs (AMD EPYC)."]}